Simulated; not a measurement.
{"property": "capture of carriers at a defect's level", "host": "monoclinic HfO₂", "formula": "HfO2", "space_group": "P2_1/c", "defect": "Pd on a site of Hf", "symbol": "Pd_Hf", "level": "(0/-1)", "series": ["Capture at the levels of Pd_Hf in monoclinic HfO₂", "Capture at the (0/-1) level of Pd_Hf in monoclinic HfO₂, alone and with a neighbouring defect", "Capture at the (0/-1) level of defects on a site of Hf in monoclinic HfO₂", "Capture at the (0/-1) level of Pd on a cation's site, in several hosts"], "method": "Every value is calculated by DFT, and not measured, in our plane-wave PAW DFT code. Each is under its method's name: the screened hybrid HSE06; DD-r²SCAN, which is r²SCAN with a share of 1/ε∞ = 0.22 of unscreened exact exchange; the middle-range hybrid HISS; or plain r²SCAN, whose gap is too narrow. The cell has 144 sites, on r²SCAN's lattice, with one mean-value k-point and smooth cutoffs centred on 510 eV (HSE06 and HISS) and 540 eV (DD-r²SCAN and r²SCAN). Each charge's start came from a search of many sites, shapes and spins in r²SCAN and HSE06. HSE06 relaxed those starts. To find two states that a downhill path joins, one charge's structure is then given the other charge and relaxed. Each method relaxed both states at those spins, and followed each along the line through the minima, with closed shells kept unpolarised. Lower electronic states were searched for at both minima's structures, and not at the other points. The points take a looser SCF tolerance than the default, which moved a test's energy by under 0.2 meV. Where the carrier leaves its orbital on the defect, the difference of the two curves is extended as a straight line. Levels have Kumagai and Oba's correction (Phys. Rev. B 89, 195205), and count from that method's own band edges. The ions beyond the cell are added, as a second vibration that a point charge displaces, to the relaxation energies, Huang–Rhys factors, light, barriers and cross-sections. Cross-sections follow Alkauskas, Yan and Van de Walle (Phys. Rev. B 90, 075202), on each method's anharmonic curves. All take HSE06's electron–phonon coupling with the bands within 26 meV of the edge, uncorrected for the cell's charge, and a point charge's Sommerfeld factor at HSE06's harmonic mean mass. That analysis is by our own code. There is no spin–orbit coupling, dispersion term, vibrational entropy or narrowing of the gap by vibrations.", "lab_check": {"result": "This kind missed most of the marks that were set before it was compared with measurements. Only its levels passed. The figures are HSE06's, mostly for Si, Ge and GaN, and no gate oxide or silicon nitride was checked.", "levels": "Passed in HSE06 and DD-r²SCAN, and missed in the other two. 55 of 57 were found, and missed by 0.13 eV on average (10% of the gap), and by up to 0.67. DD-r²SCAN's missed by 0.13, HISS's by 0.18 and r²SCAN's by 0.28. Differences within a host missed by 0.14 eV, which is 90% of their mean size, though those over 0.2 eV had the right sign in 93% of pairs. The only three in oxides (Ga₂O₃ and ZnO) were all about 0.4 eV too shallow (34 to 71% of their depth). HSE06's gaps of GaN and AlN are 8% too narrow, and the other hybrids' 5 to 16% too wide. Oxides' gaps may be further off.", "relaxation_energies": "Missed. 20 were too large by 0.17 eV on average (53% of the measured mean), as an offset and not a factor, and the other hybrids' were larger still. In GaN about 0.07 eV of that comes from how the measured ones are defined. Changes within a host were good to 28%, and those over 0.1 eV had the right sign in 96% of pairs. Ten phonon energies were 37% too low, largely as they leave out the ions beyond the cell.", "light": "Missed. All 16 energies were too low, by 0.45 eV on average (17%; DD-r²SCAN's missed by 12% and HISS's by 11%) and by up to 1.3 in ZnO, though changes over 0.2 eV within a host all had the right sign. Ten widths in GaN were within 11% on average, but their order was unreliable.", "cross_sections": "Missed badly. 30 of 44 got a value. The 16 that release under three times their relaxation energy were off by a median factor of 10, and by up to 10⁵. The other 14 were off by a median factor of about 6,000, and by up to 10¹⁰ or more, nearly all too low, as were all 7 at attractive centres.", "barriers": "Missed. The cross-sections' own had a value for only 11, which missed by 0.02 eV on average, or as much as their size. Of the 16 classical barriers on the curves, 8 were under 0.1 eV, and the rest were 0.12 to 2.3 eV. So a high barrier or a small cross-section here doesn't show that the real capture is slow."}, "known_error": "A random sample, of 69 levels of 25 defects, was repeated in HSE06 in a cell about twice as large, at one k-point. In gaps over 2 eV the levels moved by 0.3% of the gap on average, the relaxation energies by 1.5% of their mean and the barriers by 5% of theirs. In narrower gaps those were 1.3%, 7% and 27%, the last mostly in a few cases. Cross-sections typically moved under twofold, but at worst by over 10⁵ (in Ge). By the later, fuller set of those repeats, about one in nine distances between the minima, and one in seven Huang–Rhys factors, moved by 10% or more. Searching 26 crossings in all coordinates changed their barriers by about 20% of their mean, and lowered 5 by over 0.1 eV. In a small cell, VASP's HSE06 repeated 172 sums of the two relaxation energies to 0.3% of their mean in the wider gaps, and to 0.5% in the narrower. In one more it ended in another electronic state, and was 55% higher. A barrier that rests on an extended curve is rough. Searching 47 defects again, with three times the random moves, found a state that was over 0.1 eV lower at 5 of their 154 stable charges (3%), all in oxides.", "definitions": "Q is the mass-weighted distance along the straight line from the higher charge's minimum (x = 0) to the lower's (x = 1). A charge's relaxation energy is its energy at the other's structure above its own minimum. Its phonon energy is from the cell's curvature along Q about that minimum, and its Huang–Rhys factor counts the phonons in its relaxation. A barrier on the curves is the least classical energy at which the two states meet, with the carrier at its band's edge. Tunnelling or a crossing off the line can make a real activation energy far lower, and a repulsive centre's field adds to it. Marcus's is (released − λ)²/4λ, for the mean relaxation energy λ, where the two are within twofold. A capture is inverted if it releases more than the final charge's relaxation energy. Light's energies are vertical ones, between the level and that band's edge. They're given where they lie in the gap and both charges keep the carrier on the defect, and don't show that it glows. A width is at half height, for a Gaussian. It takes one vibration along the line for all those in the cell, and so is narrower than they would give wherever soft and stiff ones both take part. A cross-section is for direct capture by many phonons alone, into one final structure, and is the coefficient over √(3kT/m), with the density-of-states mass. It leaves out capture through excited or hydrogen-like states, other vibrations, Auger capture and light, so a real one can be far larger. The carrier is taken to be in its band, though many oxides trap holes by themselves. A host's atom between the sites, with an empty site beside it, has sometimes just swung aside by about 1 Å, with its bonds whole. A small v is a vacancy.", "notes_with_values_in_HSE06_unless_they_name_another_method": ["In this host HSE06 traps a hole with no defect, about 0.11 eV from its band's edge. So a defect binds one only by as much as its level is deeper than that."], "band_gap_eV": {"HSE06": 5.72, "DD-r²SCAN": 6.58, "HISS": 6.58, "r²SCAN": 4.59}, "level_above_valence_band_eV": {"HSE06": 2.33, "DD-r²SCAN": 2.62, "HISS": 2.66, "r²SCAN": 1.79}, "distance_between_the_minima_u½Å": {"HSE06": 2.19, "DD-r²SCAN": 2.21, "HISS": 2.23, "r²SCAN": 2.07}, "longest_move_of_an_atom_Å": {"HSE06": 0.23, "DD-r²SCAN": 0.23, "HISS": 0.24, "r²SCAN": 0.22}, "part_of_each_relaxation_energy_from_ions_beyond_the_cell_eV": 0.28, "states": [{"charge": 0, "net_spin_μB": 0, "structure_in_HSE06": "One Pd lies on a 7-fold site of Hf, with 6 O at 1.93 to 2.15 Å.", "relaxation_energy_eV": {"HSE06": 1.18, "DD-r²SCAN": 1.22, "HISS": 1.31, "r²SCAN": 1.02}, "phonon_energy_meV": {"HSE06": 43, "DD-r²SCAN": 43, "HISS": 45, "r²SCAN": 41}, "Huang_Rhys_factor": {"HSE06": 24.0, "DD-r²SCAN": 25.0, "HISS": 26.0, "r²SCAN": 22.0}}, {"charge": -1, "net_spin_μB": 1, "structure_in_HSE06": "One Pd lies on a 7-fold site of Hf, with 6 O at 1.96 to 2.23 Å.", "relaxation_energy_eV": {"HSE06": 1.25, "DD-r²SCAN": 1.3, "HISS": 1.39, "r²SCAN": 1.1}, "phonon_energy_meV": {"HSE06": 39, "DD-r²SCAN": 40, "HISS": 41, "r²SCAN": 38}, "Huang_Rhys_factor": {"HSE06": 28.0, "DD-r²SCAN": 29.0, "HISS": 30.0, "r²SCAN": 25.0}}], "electron_capture": {"reaction": "Pd_Hf(0) + e⁻ → Pd_Hf(-1)", "centre": "neutral", "energy_released_eV": {"HSE06": 3.39, "DD-r²SCAN": 3.96, "HISS": 3.92, "r²SCAN": 2.8}, "barrier_rests_on_an_extended_curve_in": "HSE06, DD-r²SCAN, HISS and r²SCAN", "Marcus's_barrier_eV": {"HSE06": 0.97, "DD-r²SCAN": 1.45, "HISS": 1.22, "r²SCAN": 0.71}, "emitted_light_eV": {"HSE06": 2.14, "DD-r²SCAN": 2.66, "HISS": 2.52, "r²SCAN": 1.7}, "its_width_at_0_K_eV": {"HSE06": 0.6, "DD-r²SCAN": 0.61, "HISS": 0.64, "r²SCAN": 0.56}, "absorbed_light_that_frees_the_carrier_eV": {"HSE06": 4.57, "DD-r²SCAN": 5.18, "HISS": 5.23, "r²SCAN": 3.82}, "direct_multiphonon_cross_section_at_300_K_cm²": {"HSE06": 1.1e-23, "DD-r²SCAN": "under 1e-24", "HISS": "under 1e-24", "r²SCAN": 2e-21}, "in_HSE06": {"coupling_eV_per_u½Å": 0.017, "coupling_taken_at": "Pd_Hf(-1)", "Sommerfeld_factor_at_300_K": 1.0, "coefficient_at_300_K_cm³_per_s": 1e-16, "cross_section_cm²": {"150 K": 1.2e-24, "450 K": 1.5e-22}, "its_activation_energy_near_300_K_eV": 0.14}}, "hole_capture": {"reaction": "Pd_Hf(-1) + h⁺ → Pd_Hf(0)", "centre": "attractive", "energy_released_eV": {"HSE06": 2.33, "DD-r²SCAN": 2.62, "HISS": 2.66, "r²SCAN": 1.79}, "Marcus's_barrier_eV": {"HSE06": 0.26, "DD-r²SCAN": 0.37, "HISS": 0.32, "r²SCAN": 0.12}, "emitted_light_eV": {"HSE06": 1.15, "DD-r²SCAN": 1.4, "HISS": 1.35, "r²SCAN": 0.76}, "its_width_at_0_K_eV": {"HSE06": 0.55, "DD-r²SCAN": 0.56, "HISS": 0.58, "r²SCAN": 0.51}, "absorbed_light_that_frees_the_carrier_eV": {"HSE06": 3.58, "DD-r²SCAN": 3.92, "HISS": 4.05, "r²SCAN": 2.88}, "doubts_on_the_cross_section": "With the coupling at Pd_Hf(-1) instead, HSE06 gives 1.3e-18 cm². An attractive centre often captures much faster through its hydrogen-like states.", "direct_multiphonon_cross_section_at_300_K_cm²": {"HSE06": 6e-20, "DD-r²SCAN": 3.1e-21, "HISS": 1.2e-20, "r²SCAN": 2.1e-18}, "its_range_among_the_hybrids_in_decades": 1.3, "in_HSE06": {"coupling_eV_per_u½Å": 0.0006, "coupling_taken_at": "Pd_Hf(0)", "Sommerfeld_factor_at_300_K": 15.0, "coefficient_at_300_K_cm³_per_s": 4e-13, "cross_section_cm²": {"150 K": 3.3e-20, "450 K": 1.5e-19}, "its_activation_energy_near_300_K_eV": 0.05}}, "agreement_between_methods": {"the_level_lies": {"in the gap's lower half": "HSE06, DD-r²SCAN, HISS and r²SCAN"}, "the_lower_barrier_on_the_curves_is": {"the hole's": "HSE06, DD-r²SCAN, HISS and r²SCAN"}, "the_electron's_capture_is": {"inverted": "HSE06, DD-r²SCAN, HISS and r²SCAN"}, "the_hole's_capture_is": {"inverted": "HSE06, DD-r²SCAN, HISS and r²SCAN"}, "range_of_λ_among_the_hybrids_as_percent_of_its_mean": 11}, "atoms_in_HSE06": {"orbital_that_takes_the_carrier": "By Löwdin's projections at x = 0.5 and one k-point, which can make like atoms differ, it has 46% on Pd1 (mostly d), 16% on O4 (mostly p) and 12% on O3 (mostly p), and 1% on the half of the atoms that is furthest from the defect.", "bonds_and_near_distances_that_change_most_Å_from_0_to_-1": ["O3–Pd1 2.024 → 2.235", "O4–Pd1 2.025 → 2.213", "O4–Hf4 2.109 → 1.995", "Hf3–O4 2.168 → 2.067", "O3–Hf2 2.276 → 2.179", "O3–Hf1 2.210 → 2.118"], "columns": "atom | place at x = 0, in Å from the defect's middle | move to x = 1, in Å | moments at x = 0 and 1, in μB | Bader charges likewise", "nearest_atoms": ["Pd1 | 0.00 0.00 0.00 | 0.00 0.02 -0.01 | 0.00 0.65 | 1.58 1.38", "O1 | 0.69 -0.78 1.63 | 0.01 -0.01 0.01 | 0.00 0.01 | -1.12 -1.17", "O2 | 1.68 0.97 0.04 | 0.03 0.01 0.00 | 0.00 0.02 | -1.15 -1.19", "O3 | -1.09 1.42 0.95 | -0.18 0.13 0.07 | 0.00 0.10 | -1.24 -1.33", "O4 | 0.99 -1.50 -0.93 | 0.07 -0.15 -0.06 | 0.00 0.12 | -1.18 -1.26", "O5 | -1.60 -1.17 0.66 | -0.05 -0.01 0.04 | 0.00 0.02 | -1.27 -1.31", "O6 | -0.74 1.21 -1.61 | -0.01 0.06 -0.01 | 0.00 0.01 | -1.28 -1.31", "Hf1 | -2.74 0.31 1.92 | 0.00 0.01 0.00 | 0.00 0.00 | 2.77 2.77", "Hf2 | -2.28 2.43 -0.70 | -0.01 0.02 0.03 | 0.00 0.00 | 2.77 2.77", "Hf3 | 0.29 -2.22 -2.86 | 0.04 -0.02 0.02 | 0.00 0.01 | 2.77 2.76", "Hf4 | 2.74 -2.65 -0.67 | 0.01 -0.03 -0.03 | 0.00 0.01 | 2.77 2.75", "O7 | -1.66 3.91 0.73 | -0.01 0.09 -0.02 | 0.00 0.00 | -1.41 -1.41"]}, "curves_in_HSE06": {"columns": "x | Q in u½Å | the cell's energy in eV above its own minimum, of Pd_Hf(0) | of Pd_Hf(-1). Brackets mark a point that the curve leaves out, as one charge's electrons are changing their state there or before it, and a dash one that wasn't obtained.", "points": ["-1.37 | -3.00 | 2.638 | –", "-1.05 | -2.30 | 1.431 | –", "-0.72 | -1.58 | 0.627 | –", "-0.38 | -0.83 | 0.160 | (1.660)", "0.00 | 0.00 | 0.000 | 0.966", "0.25 | 0.55 | 0.063 | 0.531", "0.50 | 1.09 | 0.241 | 0.231", "0.75 | 1.64 | 0.522 | 0.056", "1.00 | 2.19 | 0.895 | 0.000", "1.39 | 3.05 | 1.642 | 0.132", "1.84 | 4.02 | 2.697 | 0.590", "2.30 | 5.04 | 3.954 | 1.391", "2.80 | 6.13 | (5.314) | 2.591"]}, "host_crystal": {"primitive_cell_Å": ["5.1136 0.0000 -0.0068", "0.0000 5.1816 0.0000", "-0.8647 0.0000 5.2237"], "supercell_matrix": [[-1, 2, -1], [1, 2, 1], [2, -1, -1]], "nearest_image_Å": 12.4, "means_over_directions_in_r²SCAN": {"optical_permittivity": 4.55, "static_permittivity": 17.6, "mean_longitudinal_optical_phonon_meV": 83}, "masses_of_one_band_and_valley_in_HSE06": {"electron": {"density_of_states": 1.6, "harmonic_mean": 1.3}, "hole": {"density_of_states": 3.1, "harmonic_mean": 2.7}}}, "run_times": ["HSE06 relaxation and search for lower electronic states in our DFT code, 3 runs (144 atoms): 30 to 32 s each on one H100.", "HSE06 in our DFT code: both charges' relaxations, the points of both curves, and the searches for lower electronic states (144 atoms): 233 s on one H100.", "HSE06 relaxation of the perfect supercell, and band edges in the primitive cell, in our DFT code (144 atoms): 19 s on one H200.", "HSE06 electron–phonon couplings with the band edges in our DFT code (144 atoms): 156 s on one H100.", "DD-r²SCAN in our DFT code: both charges' relaxations, the points of both curves, and the searches for lower electronic states (144 atoms): 323 s on one H100.", "DD-r²SCAN relaxation of the perfect supercell, and band edges in the primitive cell, in our DFT code (144 atoms): 17 s on one H200.", "HISS in our DFT code: both charges' relaxations, the points of both curves, and the searches for lower electronic states (144 atoms): 391 s on one H100.", "HISS relaxation of the perfect supercell, and band edges in the primitive cell, in our DFT code (144 atoms): 49 s on one H200.", "r²SCAN in our DFT code: both charges' relaxations, the points of both curves, and the searches for lower electronic states (144 atoms): 833 s on 32 vCPUs (AMD EPYC).", "r²SCAN relaxation of the perfect supercell, and band edges in the primitive cell, in our DFT code (144 atoms): 20 s on 32 vCPUs (AMD EPYC)."]}